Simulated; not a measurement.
{"formula": "Bi17W3O34", "space_group": "P1", "property": "Bader charges", "method": {"name": "r²SCAN+U (U = 3 eV on W), with Bader's analysis of the density", "program": "our DFT code", "known_error": "In our tests on over 100 crystals, our DFT code's and VASP's mean charges of an element differed by 0.01 e in the median, and by about 0.3 e at most, in perchlorates, where our DFT code's match a calculation with all the electrons."}, "notes": ["Sites are numbered by element in the order of the structure's list, and are given only where an element's atoms differ by 0.05 e or more.", "A Bader charge is not an oxidation state: in a salt it's usually smaller, and in an alloy it also counts how the atoms share the space.", "Our own script averages the atoms' charges, and gives any maximum of the density on a bond between two like atoms of a non-metal or metalloid to those atoms.", "The values leave out spin–orbit coupling.", "The remaining notes are on the crystal's structure and ground state.", "The gap in r²SCAN+U may be too narrow, but a U on Mo or W can also open a gap in a crystal that is really a metal.", "The magnetic orders were compared without spin–orbit coupling, which is strong on W, and can change which is lowest.", "r²SCAN+U can choose the wrong magnetic order, or give one to a crystal that really has none.", "A U can give moments to a compound with one d electron that really has none, as it does the metal SrVO₃, and VO₂, whose ions really pair."], "caution": "The crystal's structure or ground state is in some doubt; see the notes after the results.", "structure": {"cell": {"a": 10.341, "b": 10.463, "c": 10.461, "alpha": 108.44, "beta": 105.95, "gamma": 113.5}, "sites": [["Bi", "1a", 0, 0, 0], ["Bi", "1a", 0.0115, 0.3308, 0.8562], ["Bi", "1a", 0.1686, 0.063, 0.6854], ["Bi", "1a", 0.2251, 0.387, 0.5405], ["Bi", "1a", 0.2546, 0.7393, 0.4792], ["Bi", "1a", 0.335, 0.103, 0.3966], ["Bi", "1a", 0.411, 0.8191, 0.1866], ["Bi", "1a", 0.4549, 0.1437, 0.0653], ["Bi", "1a", 0.5175, 0.4861, 0.9263], ["Bi", "1a", 0.5844, 0.848, 0.8497], ["Bi", "1a", 0.6783, 0.5384, 0.6707], ["Bi", "1a", 0.715, 0.9201, 0.5848], ["Bi", "1a", 0.7627, 0.2514, 0.457], ["Bi", "1a", 0.8078, 0.5926, 0.359], ["Bi", "1a", 0.8768, 0.9402, 0.2773], ["Bi", "1a", 0.9031, 0.3014, 0.1601], ["Bi", "1a", 0.9681, 0.6614, 0.083], ["W", "1a", 0.0783, 0.6682, 0.7689], ["W", "1a", 0.3243, 0.4261, 0.2467], ["W", "1a", 0.6215, 0.2153, 0.8178], ["O", "1a", 0.05, 0.9364, 0.2024], ["O", "1a", 0.064, 0.2517, 0.0797], ["O", "1a", 0.1554, 0.8752, 0.8316], ["O", "1a", 0.1778, 0.6722, 0.9479], ["O", "1a", 0.1985, 0.6453, 0.6787], ["O", "1a", 0.2218, 0.5031, 0.3558], ["O", "1a", 0.2881, 0.272, 0.667], ["O", "1a", 0.2765, 0.7947, 0.3016], ["O", "1a", 0.2942, 0.2906, 0.372], ["O", "1a", 0.3264, 0.5337, 0.1437], ["O", "1a", 0.3311, 0.2602, 0.1139], ["O", "1a", 0.4476, 0.0638, 0.6453], ["O", "1a", 0.3851, 0.0226, 0.2101], ["O", "1a", 0.517, 0.276, 0.9359], ["O", "1a", 0.4984, 0.8075, 0.6099], ["O", "1a", 0.5429, 0.6063, 0.7883], ["O", "1a", 0.5255, 0.5514, 0.3845], ["O", "1a", 0.5928, 0.2839, 0.5137], ["O", "1a", 0.6421, 0.4118, 0.8101], ["O", "1a", 0.66, 0.1187, 0.9462], ["O", "1a", 0.6391, 0.9975, 0.4022], ["O", "1a", 0.6779, 0.3311, 0.2518], ["O", "1a", 0.7632, 0.6424, 0.1138], ["O", "1a", 0.7763, 0.8838, 0.7923], ["O", "1a", 0.7586, 0.1486, 0.7271], ["O", "1a", 0.8167, -0.0223, 0.0711], ["O", "1a", 0.8706, 0.3852, 0.9881], ["O", "1a", 0.8921, 0.5881, 0.5779], ["O", "1a", 0.9128, 0.6739, 0.8614], ["O", "1a", 0.9896, 0.1959, 0.4033], ["O", "1a", 1.0184, 0.8951, 0.4581], ["O", "1a", 0.9463, 0.4129, 0.6941], ["O", "1a", 0.9771, 0.568, 0.2991], ["O", "1a", 0.9934, 0.1076, 0.7137]], "relaxed_in": "r²SCAN+U (U = 3 eV on W)", "starting_structure": "a calculated one from the Materials Project"}, "values": {"mean_charges_e": {"Bi": 1.93, "W": 3.02, "O": -1.23}, "charges_of_unlike_sites_e": {"Bi1": 1.94, "Bi2": 1.95, "Bi3": 1.85, "Bi4": 1.91, "Bi5": 1.99, "Bi6": 1.96, "Bi7": 1.89, "Bi8": 1.96, "Bi9": 1.88, "Bi10": 1.9, "Bi11": 1.97, "Bi12": 1.93, "Bi13": 1.92, "Bi14": 1.92, "Bi15": 1.88, "Bi16": 1.95, "Bi17": 1.97, "W1": 3.12, "W2": 3.12, "W3": 2.82, "O1": -1.24, "O2": -1.27, "O3": -1.14, "O4": -1.2, "O5": -1.15, "O6": -1.24, "O7": -1.26, "O8": -1.23, "O9": -1.27, "O10": -1.12, "O11": -1.21, "O12": -1.12, "O13": -1.25, "O14": -1.24, "O15": -1.23, "O16": -1.28, "O17": -1.08, "O18": -1.24, "O19": -1.22, "O20": -1.26, "O21": -1.27, "O22": -1.26, "O23": -1.26, "O24": -1.23, "O25": -1.24, "O26": -1.26, "O27": -1.27, "O28": -1.27, "O29": -1.26, "O30": -1.26, "O31": -1.25, "O32": -1.26, "O33": -1.25, "O34": -1.26}, "mean_basin_volumes_Å3": {"Bi": 20.6, "W": 9.7, "O": 14.5}}, "ground_state": {"method": "r²SCAN+U", "program": "our DFT code", "energy_above_hull_meV_per_atom": 49, "magnetic_order": "ferromagnetic", "kind_of_order_is_decided_in_this_method": false}, "notes_on_the_results": {"notes": ["The remaining notes are on the crystal's structure and ground state.", "The crystal's relaxation moved far from the starting structure.", "The magnetic order is undecided, since the lowest states are too close to rank with confidence. The spins lie 10.3 Å or more apart and hardly couple, so they would be paramagnetic at all but the lowest temperatures.", "The ground state's band edges weren't searched for again with spin–orbit coupling, so its gap with that may be too wide."]}, "run_times": {"this_property": ["Our DFT code, r²SCAN+U single point with Bader charges (54 atoms, 4×4×4 k-mesh, spin-polarised): 13 min on 16 vCPUs (AMD EPYC)."]}}